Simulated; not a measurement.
{"formula": "CsPbI3", "space_group": "Pnma", "property": "relaxed structure and ground state", "method": {"name": "PBEsol", "program": "dft", "in_general": "The crystal is relaxed with density functional theory in a plane-wave PAW code, using PBEsol, a GGA functional, with spin. DFT starts from a learned potential's guess (PET-MAD or PET-OMat) where that lies near the starting structure, and from the starting structure too where the guess goes far. A few collinear magnetic orders are tried wherever a moment survives, and the relaxation keeps the starting symmetry unless such an order lowers it. All this is at 0 K, for perfectly ordered crystals, without zero-point energy, spin–orbit coupling, a Hubbard U or long-range dispersion forces.", "caveats": ["Spin–orbit coupling, which is left out, may narrow this gap. In our tests on 186 insulators with lead, pooled over methods from PBE and r²SCAN to hybrids and G₀W₀, it took 0.3 eV off the gap in the median, and up to 1.4.", "Two forms have this group. This is the black perovskite, and the yellow form is calculated apart."]}, "structure": {"cell": {"a": 8.962, "b": 12.372, "c": 8.364}, "sites": [["Cs", "4c", 0.0831, 0.25, 0.4683], ["Pb", "4a", 0, 0, 0], ["I", "4c", 0.4944, 0.25, 0.581], ["I", "8d", 0.1949, 0.5398, 0.6875]], "relaxed_in": "PBEsol", "starting_structure": "a measured one from the Crystallography Open Database", "before_relaxation": {"space_group": "Pnma", "cell": {"a": 8.864, "b": 12.484, "c": 8.578}, "sites": [["Cs", "4c", 0.0616, 0.25, 0.4799], ["Pb", "4a", 0, 0, 0], ["I", "4c", 0.497, 0.25, 0.5646], ["I", "8d", 0.1987, 0.5327, 0.6955]]}}, "values": {"volume_Å3_per_atom": 46.37, "density_g_per_cm3": 5.16, "formation_energy_eV_per_atom": -1.0, "band_gap_eV": 1.62, "least_direct_gap_eV": 1.62, "magnetic_order": "none"}, "measured": ["Measured at 295 K: a = 8.864 Å, b = 12.484 Å and c = 8.578 Å (Straus et al., Journal of the American Chemical Society, 2019; COD 4127359). The relaxed volume is 2.3% smaller. In the measured cell, the relaxed fractional coordinates put every atom within 0.22 Å of its measured place."], "notes_on_the_results": {"notes": ["Relaxed CsPbI₃: space group Pnma, 20 atoms in the primitive cell, 46.37 Å³ per atom, 5.16 g/cm³", "Neighbours: Cs has 9 I (8 at 3.80 to 4.15 and 1 at 4.66 Å) [1 more I at 5.36 Å]. Pb has 6 I (2 at 3.17, 2 at 3.18 and 2 at 3.19 Å) [PbI₆ octahedron]. I1 has 2 Pb at 3.17 Å (155° apart) and 3 Cs (1 at 3.80, 1 at 3.85 and 1 at 4.66 Å). I2 has 2 Pb at 3.18 and 3.19 Å (148° apart) and 3 Cs (1 at 3.83, 1 at 4.03 and 1 at 4.15 Å).", "DFT ends in this structure both from the starting structure and from a learned potential's guess.", "Formation energy: −1.000 eV per atom, from bcc Cs (space group Im-3m), fcc Pb (space group Fm-3m) and solid I₂ (space group Cmce).", "Magnetism: no moments survive from a start with parallel spins.", "Band gap (PBEsol): 1.62 eV, direct, at Γ. Spin–orbit coupling, which is left out, may narrow this gap. In our tests on 186 insulators with lead, pooled over methods from PBE and r²SCAN to hybrids and G₀W₀, it took 0.3 eV off the gap in the median, and up to 1.4."]}, "run_times": {"this_calculation": ["PBEsol single point, 2 runs (20 atoms, spin-polarised): 82 s (12 k-points) and 98 s (18 k-points) on 4 vCPUs (Intel Xeon).", "PBEsol relaxation, 2 runs (20 atoms): 56 s (8 k-points, 4 steps) and 92 s (12 k-points, 6 steps) on 4 vCPUs (Intel Xeon).", "PBEsol relaxation (20 atoms, 54 k-points, 4 steps): 18 s on 16 vCPUs (AMD EPYC).", "PBEsol single point with band energies (20 atoms, 18 k-points, bands at 47 k-points): 23 s on 16 vCPUs (AMD EPYC).", "PBEsol single point with band energies (20 atoms, 18 k-points, bands at 4 k-points): 29 s on 4 vCPUs (AMD EPYC).", "Together these used 35 vCPU-minutes."]}}